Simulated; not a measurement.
{"formula": "CaRh2B2N", "space_group": "I4/mmm", "property": "optical response and colour of a metal", "method": {"name": "r²SCAN", "program": "dft", "known_error": "In our tests on 21 metals, its reflectance near 633 nm missed the measured one by 4 percentage points in the median, but by 19 to 28 in copper, TiN and AuAl₂, and in an earlier test by 38 in VN."}, "notes": ["The spectrum is that of independent particles, without local fields or spin–orbit coupling. The free electrons' damping isn't calculated, but taken as 0.1 eV. The transitions between bands are smeared by 0.1 eV, and their lifetimes, which would smooth peaks and dips, are left out.", "A reflectance is a flat surface's at normal incidence, and the colour is that of its mirror reflection in daylight. They and ε are means over polarisations. The film is free-standing and has that mean ε, and the sunlight is AM1.5G. The sphere is far smaller than the wavelength, and a value for a range is a mean over photon energy.", "The lowest plasmon is taken as the first energy at which ε₁ rises through zero with an ε₂ under 2, or under 5 if that zero is sharp. The strongest peak of energy loss can lie far higher. Over 8 eV ε₁ often grazes zero, so the plasmon can be many eV wide, and another zero could have counted. Its energy hasn't been tested against measurement."], "structure": {"cell": {"a": 3.774, "c": 10.141}, "sites": [["Ca", "2a", 0, 0, 0], ["Rh", "4d", 0, 0.5, 0.25], ["B", "4e", 0, 0, 0.3595], ["N", "2b", 0, 0, 0.5]], "relaxed_in": "r²SCAN", "starting_structure": "a calculated one, made by putting other elements into a structure from the Materials Project or the Crystallography Open Database and relaxing it with the learned potential PET-OMat"}, "values": {"unscreened_plasma_energy_of_free_electrons_eV": 4.82, "least_unscreened_plasma_energy_over_polarisations_eV": 2.94, "polarisation_of_plasmon_and_onset": "across c", "lowest_plasmon_eV": 14.49, "interband_onset_eV": null, "reflectance_percent": {"450 nm": 46, "550 nm": 47, "633 nm": 56, "650 nm": 56}, "permittivity_at_633_nm": {"ε1": -0.58, "ε2": 17}, "interband_ε2": {"0.5 eV": 5.7, "0.75 eV": 10, "1 eV": 14, "1.25 eV": 14, "1.5 eV": 18, "2 eV": 16, "3 eV": 11, "5 eV": 5.7}, "plasmonic_quality_−ε1/ε2_at_633_nm": 0.03, "colour_CIELAB": {"L*": 75, "a*": 5, "b*": 3, "C*": 5}, "sunlight_absorbed_by_an_opaque_piece_percent": 46, "daylight_through_a_10_nm_film_percent": 32, "width_of_hyperbolic_range_eV": 0.24, "absorption_of_a_small_sphere_in_water_um2_per_um3": {"400 to 700 nm": 19, "700 to 1350 nm": 6.2}, "mean_interband_ε2_from_800_to_2500_nm": 12}, "ground_state": {"method": "r²SCAN", "program": "dft", "energy_above_hull_meV_per_atom": 21, "magnetic_order": "none"}, "notes_on_the_results": {"notes": ["The free electrons' plasma energy is 4.82 eV (5.5 across c and 2.9 along c). The plasmon is given for light polarised across c, where the crystal conducts best. That polarisation's ε₁ first rises through zero at 1.41 eV, but with an ε₂ of 17 that is too damped to count as a plasmon. The lowest zero that is sharp, or has little loss, is the plasmon at 14.49 eV.", "Up to 8 eV, the mean ε₂ of the transitions between bands has local peaks of 20 at 1.7 eV and 5.8 at 6.4 eV. For light polarised across c, the ε₂ of the transitions between bands is already over 1 at 0.3 eV, the lowest energy that is looked at, so no onset is given. A clear window, in which it stays under 1 just above the plasmon, is looked for only where the plasmon lies under 5 eV.", "At 633 nm, by axis, ε is −5.9 + 14i across c and 10 + 23i along c. Depending on the polarisation, it reflects 58% across c and 51% along c, a contrast of 7 points.", "The absorption of a small sphere of it in water has no strong, clear peak between 0.5 and 5 eV, but rises to 66 μm² per μm³ by 5 eV. The sphere's plasmon needs ε₁ near −3.5 and a small ε₂.", "From 0.65 eV to 0.89 eV the crystal is hyperbolic: ε₁ is negative for one polarisation and positive for another, and in both larger in size than ε₂. The loss matters least at 0.83 eV, where ε is −23 + 18i across c and 15 + 11i along c. Its lower end is set by the positive ε₁, and just beyond it ε is 7.8 + 7.9i along c. Its upper end is set by the negative ε₁, and just beyond it ε is −18 + 18i across c."]}, "run_times": {"this_property": ["r²SCAN single point with independent-particle optics (6 atoms, 864 k-points, 67 bands, k·p interpolation between the k-points): 45 s on 4 vCPUs (AMD EPYC)."]}}